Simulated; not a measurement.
{"subject": "Diffusion of In along the coincidence interface of Mo(110) with Ti-terminated TiN(111)", "series": ["Solutes and the host's own atoms diffusing along the coincidence interface of Mo(110) with Ti-terminated TiN(111), in which the moving element changes", "Diffusion of In along interfaces of Mo (bcc), in which the liner or cap changes"], "method": "Plane-wave PAW r²SCAN, at a cutoff of 510 eV, with no spin–orbit coupling, zero-point energy, tunnelling or entropy. The periodic cell has 175 sites and one defect, 7.7 Å from its images. Its size is fixed, as are the atoms at its second interface, 13.5 Å away through the Mo and 9.6 Å on the other side. The perfect crystal's cell has 128 sites, and meshes that are about as dense. A learned potential proposed the defect's forms and the hops between them, some of several atoms at once, from 4.5 Å into the Mo, where heights are negative, to 1.0 Å beyond the interface. The guest wasn't tried on the sites of the TiN or inside that, where it may lie lower. An optimiser of ours then relaxed on r²SCAN's forces the forms that might be lowest, and the forms and saddles of the lowest routes, aiming at 0.03 eV/Å, on 4 k-points and with a Gaussian smearing of 0.25 eV. Those runs had no spin. It passed by those of the host's hops that the potential, corrected by the case's DFT results, put about 0.3 eV or more under their route's top. Hops in which atoms pass from site to site in a ring round the cell were left out. Each relaxed hop was traced from end to end, in steps that move no atom by more than about 1 Å, so a short one may have no points but its ends and its top. No frequencies were calculated. Each energy is a single point on 24 k-points, with a search for lower electronic states, extrapolated from a smearing of 0.15 eV. There the program solves a few k-points and interpolates to the rest, and the search's trials take a coarser mesh. The other methods are such single points on r²SCAN's deciding structures, on 24 k-points, scaled to their own volume of Mo: PBEsol (480 eV, lengths × 0.9932) and RPBE (480 eV, lengths × 1.008). Lengths, charges and moments are r²SCAN's. A route is a chain of hops that carries In on without end, at least partly along the named direction, and its migration barrier is its highest point over that defect's lowest form. A guest and its vacancy or extra atom travel together, within about half the cell's width, so routes on which they part are left out. Each activation energy counts from the lowest state in its own cell, so where the interface binds the mover it can have a higher one than the crystal and still carry more. An activation energy adds the cost of forming that defect from the lowest state of In in the same cell, with the host's atoms taken from or given to the perfect crystal.", "known_errors": "In random cases without a gap, a second search, twice as hard and on another potential, changed the easiest direction's value by 0.03 eV on average (2% of the mean value), and by over 0.1 eV in 4 of 32, and the other direction's by 0.02 eV on average (1% of the mean value), and by over 0.1 eV in 3 of 32. In tests, mostly of metals' grain boundaries, a new search in a cell of about twice the area changed the easiest direction's value by 0.15 eV on average (8% of the mean value), and by over 0.1 eV in 7 of 12, and the other direction's by 0.13 eV on average (6% of the mean value), and by over 0.1 eV in 3 of 11. One ordered boundary or interface at 0 K isn't a real one, which is more disordered and has many routes.", "lab_check": "This sort missed its lab check, of activation energies along wires' interfaces. Differences between liners or caps were off by 0.39 eV, or 128% of their measured size. Real liners and caps are often amorphous, and ours are crystals.", "clean_interface": {"method": "r²SCAN", "surface_cells_of_wire_and_partner": [14, 13], "angle_between_their_shortest_lattice_vectors_deg": 0.8, "wire_strain_percent": 0, "partner_principal_strains_percent": [0.2, -2.7], "wire_thickness_A": 13.5, "partner_thickness_A": 9.7, "wire_atoms_in_a_full_layer": 14, "wire_atoms_added_at_the_interface": 0, "wires_outer_layers": [{"atoms": 14, "spacing_from_the_partners_first_layer_A": 2.35}], "pairs_across_the_interface": {"Mo-N": {"shortest_A": 3.59}, "Mo-Ti": {"shortest_A": 2.71, "within_3.77_A": {"pairs_per_nm2": 51.9, "mean_A": 3.07}}}, "work_of_separation_J_m2": 5.09, "work_of_parting_one_layer_within_the_wire_J_m2": 6.05, "found_by": "learned potentials' searches over translations and the number of the wire's atoms, with the lowest forms relaxed in r²SCAN. The orientation and termination were chosen, and the interface was kept sharp."}, "in_the_perfect_crystal": [{"defect": "In on a site", "searched": {"PET-MAD": {"starts": 5, "forms": 1}, "r²SCAN": {"forms": 1}}, "forms": [{"form": "A", "In": {"neighbours_A": {"Mo": [2.8, 2.8, 2.81, 2.81, 2.81, 2.81, 2.81, 2.81, 3.13, 3.13, 3.13, 3.13, 3.13, 3.13]}, "next_atom_beyond_those_A": 4.47, "Voronoi_volume_A3": 16.6, "from_the_nearest_Mo_site_A": 0.0, "Bader_charge_e": -0.07}, "over_the_lowest_form_eV": {"r²SCAN": 0.0}}], "lowest_form_over_the_lowest_state_of_In_here_eV": {"r²SCAN": 0.0, "PBEsol": 0.0, "RPBE": 0.0}}, {"defect": "In in place of Mo, with one Mo vacancy", "searched": {"PET-MAD": {"starts": 25, "forms": 6, "paths": 13}, "r²SCAN": {"forms": 2, "paths": 2}}, "forms": [{"form": "A", "In": {"neighbours_A": {"Mo": [2.76, 2.76, 2.76, 2.87, 2.87, 2.87, 2.99, 3.0, 3.0, 3.02, 3.29, 3.29, 3.29]}, "next_atom_beyond_those_A": 4.21, "Voronoi_volume_A3": 18.7, "from_the_nearest_Mo_site_A": 0.28, "Bader_charge_e": -0.05}, "emptiest_Mo_site_before_it_was_emptied": {"neighbours_A": {"Mo": [2.73, 2.73, 2.73, 2.73, 2.73, 2.73, 2.73, 2.73, 3.15, 3.15, 3.15, 3.15, 3.15, 3.15]}, "next_atom_beyond_those_A": 4.46, "Voronoi_volume_A3": 15.6}, "nearest_atom_to_that_site_now_A": 2.45, "In_to_that_A": 2.45, "over_the_lowest_form_eV": {"r²SCAN": 0.0}}, {"form": "B", "In": {"neighbours_A": {"Mo": [2.8, 2.81, 2.81, 2.81, 2.81, 2.81, 2.82, 2.82, 3.12, 3.12, 3.12, 3.12, 3.15, 3.15]}, "next_atom_beyond_those_A": 4.45, "Voronoi_volume_A3": 16.6, "from_the_nearest_Mo_site_A": 0.02, "Bader_charge_e": -0.06}, "emptiest_Mo_site_before_it_was_emptied": {"neighbours_A": {"Mo": [2.73, 2.73, 2.73, 2.73, 2.73, 2.73, 2.73, 2.73, 3.15, 3.15, 3.15, 3.15, 3.15, 3.15]}, "next_atom_beyond_those_A": 4.46, "Voronoi_volume_A3": 15.6}, "nearest_atom_to_that_site_now_A": 2.68, "In_to_that_A": 4.44, "over_the_lowest_form_eV": {"r²SCAN": 0.57}}], "lowest_form_over_the_lowest_state_of_In_here_eV": {"r²SCAN": 2.49, "PBEsol": 2.42, "RPBE": 2.21}, "main_hops": [{"hop": 1, "between_forms": ["A", "A"], "atoms_that_move_A": [["In", 2.17]], "In_at_the_top": {"neighbours_A": {"Mo": [2.73, 2.73, 2.73, 2.73, 2.73, 2.73]}, "next_atom_beyond_those_A": 3.4, "Voronoi_volume_A3": 20.2, "Bader_charge_e": 0.03}, "top_over_its_two_ends_eV": {"r²SCAN": [0.55, 0.55]}, "top_over_the_lowest_form_eV": {"r²SCAN": 0.55}}, {"hop": 2, "between_forms": ["A", "B"], "atoms_that_move_A": [["Mo", 2.67]], "Mo_at_the_top": {"neighbours_A": {"Mo": [2.64, 2.66, 2.66, 2.7, 2.7, 2.76, 3.2, 3.2], "In": [3.07]}, "next_atom_beyond_those_A": 3.59, "Voronoi_volume_A3": 19.1, "Bader_charge_e": 0.11}, "top_over_its_two_ends_eV": {"r²SCAN": [1.62, 1.05]}, "top_over_the_lowest_form_eV": {"r²SCAN": 1.62}}], "lowest_route_in_any_direction": {"hops_in_a_repeat": 7, "repeat_A": 2.74, "highest_hop": 2, "migration_barrier_eV": {"r²SCAN": 1.62, "PBEsol": 1.53, "RPBE": 1.46}}}, {"defect": "In as an interstitial, or on a site beside an interstitial Mo atom", "not_calculated": "The learned potential put this defect's forms, and any routes that it found, over 1 eV above another's."}], "at_the_interface": [{"defect": "In on a site", "searched": {"PET-MAD": {"starts": 44, "forms": 28}, "r²SCAN": {"forms": 8}}, "forms": [{"form": "A", "In": {"height_A": -1.09, "neighbours_A": {"Ti": [2.75, 2.95, 2.98], "Mo": [2.8, 2.82, 2.83, 2.83, 2.85, 2.88, 3.07, 3.14, 3.17, 3.2]}, "next_atom_beyond_those_A": 3.75, "Voronoi_volume_A3": 17.1, "from_the_nearest_Mo_site_A": 0.1, "Bader_charge_e": -0.48}, "over_the_lowest_form_eV": {"r²SCAN": 0.0}}, {"form": "B", "In": {"height_A": -1.09, "neighbours_A": {"Ti": [2.77, 2.89, 3.06], "Mo": [2.81, 2.82, 2.83, 2.83, 2.85, 2.89, 3.09, 3.16, 3.16, 3.21]}, "next_atom_beyond_those_A": 3.69, "Voronoi_volume_A3": 17.3, "from_the_nearest_Mo_site_A": 0.11, "Bader_charge_e": -0.47}, "over_the_lowest_form_eV": {"r²SCAN": 0.02}}, {"form": "C", "In": {"height_A": -1.12, "neighbours_A": {"Ti": [2.75, 2.93, 3.16], "Mo": [2.8, 2.8, 2.8, 2.83, 2.85, 2.87, 3.14, 3.16, 3.17, 3.21]}, "next_atom_beyond_those_A": 3.49, "Voronoi_volume_A3": 17.3, "from_the_nearest_Mo_site_A": 0.13, "Bader_charge_e": -0.43}, "over_the_lowest_form_eV": {"r²SCAN": 0.06}}], "lowest_form_over_the_lowest_state_of_In_here_eV": {"r²SCAN": 0.0, "PBEsol": 0.0, "RPBE": 0.0}}, {"defect": "In in place of Mo, with one Mo vacancy", "searched": {"PET-MAD": {"starts": 312, "forms": 288, "paths": 543}, "r²SCAN": {"forms": 25, "paths": 17, "further_tops_looked_at": 12}}, "forms": [{"form": "A", "In": {"height_A": -1.09, "neighbours_A": {"Ti": [2.76, 2.85, 3.34, 3.43], "Mo": [2.76, 2.79, 2.89, 2.97, 2.98, 3.04, 3.11, 3.39, 3.52], "N": [3.55]}, "next_atom_beyond_those_A": 4.04, "Voronoi_volume_A3": 19.9, "from_the_nearest_Mo_site_A": 0.36, "Bader_charge_e": -0.48}, "emptiest_Mo_site_before_it_was_emptied": {"height_A": -1.21, "neighbours_A": {"Mo": [2.68, 2.68, 2.69, 2.71, 2.74, 2.75, 3.12, 3.14, 3.19, 3.22], "Ti": [2.73, 3.05, 3.12]}, "next_atom_beyond_those_A": 3.61, "Voronoi_volume_A3": 16.2}, "nearest_atom_to_that_site_now_A": 2.35, "In_to_that_A": 2.35, "over_the_lowest_form_eV": {"r²SCAN": 0.0}}, {"form": "B", "In": {"height_A": -1.09, "neighbours_A": {"Mo": [2.78, 2.78, 2.88, 2.97, 2.99, 3.04, 3.11, 3.37, 3.53], "Ti": [2.79, 2.83, 3.23, 3.55], "N": [3.59]}, "next_atom_beyond_those_A": 4.0, "Voronoi_volume_A3": 19.9, "from_the_nearest_Mo_site_A": 0.28, "Bader_charge_e": -0.48}, "emptiest_Mo_site_before_it_was_emptied": {"height_A": -1.19, "neighbours_A": {"Mo": [2.68, 2.7, 2.72, 2.73, 2.74, 2.76, 3.12, 3.15, 3.2, 3.22], "Ti": [2.74, 2.94, 3.27]}, "next_atom_beyond_those_A": 3.61, "Voronoi_volume_A3": 16.4}, "nearest_atom_to_that_site_now_A": 2.44, "In_to_that_A": 2.44, "over_the_lowest_form_eV": {"r²SCAN": 0.08}}, {"form": "C", "In": {"height_A": -1.13, "neighbours_A": {"Ti": [2.78, 2.84, 3.43, 3.44], "Mo": [2.83, 2.85, 2.85, 2.86, 2.96, 3.04, 3.11, 3.24, 3.28], "N": [3.56]}, "next_atom_beyond_those_A": 4.14, "Voronoi_volume_A3": 19.3, "from_the_nearest_Mo_site_A": 0.16, "Bader_charge_e": -0.46}, "emptiest_Mo_site_before_it_was_emptied": {"height_A": -1.2, "neighbours_A": {"Mo": [2.66, 2.69, 2.71, 2.71, 2.73, 2.75, 3.13, 3.14, 3.15, 3.22], "Ti": [2.72, 3.0, 3.15]}, "next_atom_beyond_those_A": 3.6, "Voronoi_volume_A3": 16.1}, "nearest_atom_to_that_site_now_A": 2.59, "In_to_that_A": 2.59, "over_the_lowest_form_eV": {"r²SCAN": 0.08}}, {"form": "D", "In": {"height_A": -1.12, "neighbours_A": {"Mo": [2.78, 2.79, 2.83, 2.92, 3.01, 3.03, 3.04, 3.29, 3.36], "Ti": [2.81, 2.87, 3.07], "N": [3.47]}, "next_atom_beyond_those_A": 3.87, "Voronoi_volume_A3": 19.3, "from_the_nearest_Mo_site_A": 0.27, "Bader_charge_e": -0.43}, "emptiest_Mo_site_before_it_was_emptied": {"height_A": -1.17, "neighbours_A": {"Mo": [2.68, 2.71, 2.72, 2.74, 2.75, 2.76, 3.09, 3.13, 3.15, 3.17], "Ti": [2.71, 2.83, 3.32]}, "next_atom_beyond_those_A": 3.59, "Voronoi_volume_A3": 16.0}, "nearest_atom_to_that_site_now_A": 2.46, "In_to_that_A": 2.46, "over_the_lowest_form_eV": {"r²SCAN": 0.16}}, {"form": "E", "In": {"height_A": -1.13, "neighbours_A": {"Ti": [2.7, 2.97, 3.24], "Mo": [2.8, 2.81, 2.85, 2.85, 2.92, 3.04, 3.06, 3.13, 3.28]}, "next_atom_beyond_those_A": 3.53, "Voronoi_volume_A3": 19.1, "from_the_nearest_Mo_site_A": 0.23, "Bader_charge_e": -0.44}, "emptiest_Mo_site_before_it_was_emptied": {"height_A": -1.17, "neighbours_A": {"Mo": [2.7, 2.72, 2.73, 2.73, 2.76, 2.77, 3.13, 3.16, 3.19, 3.22], "Ti": [2.78, 2.85]}, "next_atom_beyond_those_A": 3.43, "Voronoi_volume_A3": 16.5}, "nearest_atom_to_that_site_now_A": 2.47, "In_to_that_A": 2.57, "over_the_lowest_form_eV": {"r²SCAN": 0.3}}, {"form": "F", "In": {"height_A": -1.14, "neighbours_A": {"Ti": [2.75, 2.98, 3.11], "Mo": [2.77, 2.81, 2.81, 2.82, 2.86, 2.86, 3.14, 3.14, 3.19]}, "next_atom_beyond_those_A": 3.5, "Voronoi_volume_A3": 17.7, "from_the_nearest_Mo_site_A": 0.08, "Bader_charge_e": -0.53}, "emptiest_Mo_site_before_it_was_emptied": {"height_A": -3.39, "neighbours_A": {"Mo": [2.66, 2.72, 2.72, 2.73, 2.73, 2.73, 2.74, 2.76, 3.12, 3.14, 3.14, 3.14, 3.15, 3.15]}, "next_atom_beyond_those_A": 4.38, "Voronoi_volume_A3": 15.5}, "nearest_atom_to_that_site_now_A": 2.63, "In_to_that_A": 3.15, "over_the_lowest_form_eV": {"r²SCAN": 1.09}}], "lowest_form_over_the_lowest_state_of_In_here_eV": {"r²SCAN": 2.19, "PBEsol": 2.16, "RPBE": 1.92}, "main_hops": [{"hop": 1, "between_forms": ["E", "C"], "atoms_that_move_A": [["In", 2.43]], "In_at_the_top": {"height_A": -1.11, "neighbours_A": {"Ti": [2.61], "Mo": [2.71, 2.71, 2.76, 2.82]}, "next_atom_beyond_those_A": 3.16, "Voronoi_volume_A3": 20.9, "Bader_charge_e": -0.32}, "top_over_its_two_ends_eV": {"r²SCAN": [0.74, 0.96]}, "top_over_the_lowest_form_eV": {"r²SCAN": 1.04}}, {"hop": 2, "between_forms": ["one that isn't listed", "E"], "atoms_that_move_A": [["Mo", 2.78]], "Mo_at_the_top": {"height_A": -2.45, "neighbours_A": {"Mo": [2.58, 2.6, 2.72, 2.73, 2.78], "In": [2.78]}, "next_atom_beyond_those_A": 3.19, "Voronoi_volume_A3": 19.6, "Bader_charge_e": 0.11}, "top_over_the_lowest_form_eV": {"r²SCAN": 1.79}}, {"hop": 3, "between_forms": ["one that isn't listed", "one that isn't listed"], "atoms_that_move_A": [["Mo", 2.7]], "Mo_at_the_top": {"height_A": -2.07, "neighbours_A": {"Mo": [2.61, 2.62, 2.65, 2.75, 2.77], "In": [2.73]}, "next_atom_beyond_those_A": 3.12, "Voronoi_volume_A3": 19.4, "Bader_charge_e": -0.0}, "top_over_the_lowest_form_eV": {"r²SCAN": 1.8}}, {"hop": 4, "between_forms": ["one that isn't listed", "one that isn't listed"], "atoms_that_move_A": [["Mo", 2.67]], "Mo_at_the_top": {"height_A": -2.06, "neighbours_A": {"Mo": [2.56, 2.65, 2.67, 2.77, 2.81, 3.07], "In": [2.74]}, "next_atom_beyond_those_A": 3.29, "Voronoi_volume_A3": 19.6, "Bader_charge_e": 0.01}, "top_over_the_lowest_form_eV": {"r²SCAN": 1.81}}, {"hop": 5, "between_forms": ["F", "D"], "atoms_that_move_A": [["Mo", 2.7]], "Mo_at_the_top": {"height_A": -2.07, "neighbours_A": {"Mo": [2.61, 2.64, 2.65, 2.7, 2.75], "In": [2.73]}, "next_atom_beyond_those_A": 3.11, "Voronoi_volume_A3": 19.3, "Bader_charge_e": 0.0}, "top_over_its_two_ends_eV": {"r²SCAN": [0.77, 1.71]}, "top_over_the_lowest_form_eV": {"r²SCAN": 1.86}}], "lowest_route_along_[-111]": {"hops_in_a_repeat": 17, "repeat_A": {"[-111]": 7.28, "[1-12]": 2.57}, "highest_hop": 5, "migration_barrier_eV": {"r²SCAN": 1.86, "PBEsol": 1.72, "RPBE": 1.68}}, "lowest_route_along_[1-12]": {"hops_in_a_repeat": 17, "repeat_A": {"[-111]": 7.28, "[1-12]": 2.57}, "highest_hop": 5, "migration_barrier_eV": {"r²SCAN": 1.86, "PBEsol": 1.72, "RPBE": 1.68}}}, {"defect": "In as an interstitial, or on a site beside an interstitial Mo atom", "not_calculated": "The learned potential put this defect's forms, and any routes that it found, over 1 eV above another's."}], "result": {"in the perfect crystal": {"carried_in_r²SCAN_by": "In in place of Mo, with one Mo vacancy", "activation_energy_eV": {"r²SCAN": 4.1, "PBEsol": 3.95, "RPBE": 3.67}}, "along [-111]": {"carried_in_r²SCAN_by": "In in place of Mo, with one Mo vacancy", "activation_energy_eV": {"r²SCAN": 4.05, "PBEsol": 3.88, "RPBE": 3.6}}, "along [1-12]": {"carried_in_r²SCAN_by": "In in place of Mo, with one Mo vacancy", "activation_energy_eV": {"r²SCAN": 4.05, "PBEsol": 3.88, "RPBE": 3.6}}, "segregation_energy_eV_negative_if_bound": {"r²SCAN": -0.61, "PBEsol": -0.61, "RPBE": -0.57}, "easiest_top_over_the_lowest_state_in_the_perfect_crystal_eV": {"r²SCAN": 3.43, "PBEsol": 3.27, "RPBE": 3.02}, "easiest_direction_less_the_perfect_crystal_eV": {"r²SCAN": -0.06, "PBEsol": -0.07, "RPBE": -0.07}, "agreement": "The methods agree on the sign. In r²SCAN, PBEsol and RPBE the activation energy is lower along the interface. They span 0.01 eV, or 14% of the largest.", "with_the_segregation_energy_counted": {"about": "That difference plus the segregation energy is the change in the activation energy of the flux of In, while it's dilute and in equilibrium with the perfect crystal. A strongly bound one soon fills its sites, and then gains less.", "easiest_direction_less_the_perfect_crystal_eV": {"r²SCAN": -0.67, "PBEsol": -0.68, "RPBE": -0.64}, "agreement": "The methods agree on the sign. In r²SCAN, PBEsol and RPBE that flux has a lower activation energy along the interface. They span 0.04 eV, or 6% of the largest."}, "log10_rates": {"about": "The common logarithm of (kT/h) exp(−E/kT), per second, with that activation energy as E. The prefactor is assumed, and entropies and correlation are left out, so it may be off by a few powers of ten.", "at_100_C": {"easiest direction": {"r²SCAN": -41.8, "PBEsol": -39.5, "RPBE": -35.7, "spread": 6.1}, "perfect crystal": {"r²SCAN": -42.5, "PBEsol": -40.5, "RPBE": -36.7, "spread": 5.8}}, "at_400_C": {"easiest direction": {"r²SCAN": -17.2, "PBEsol": -15.9, "RPBE": -13.8, "spread": 3.4}, "perfect crystal": {"r²SCAN": -17.5, "PBEsol": -16.4, "RPBE": -14.3, "spread": 3.2}}}}, "structures": {"of": "In in place of Mo, with one Mo vacancy, at the interface, relaxed in r²SCAN", "cell_A": [[7.2762, 2.5725, 0.0], [-1.819, 12.8626, 0.0], [1.4082, 1.3979, 23.1221]], "interface_at_z_A": 11.56, "symbols": "N N N N N N N N N N N N N Ti Ti Ti Ti Ti Ti Ti Ti Ti Ti Ti Ti Ti Mo Mo Mo Mo Mo Mo Mo Mo Mo Mo Mo Mo Mo Mo Ti Ti Ti Ti Ti Ti Ti Ti Ti Ti Ti Ti Ti N N N N N N N N N N N N N Ti Ti Ti Ti Ti Ti Ti Ti Ti Ti Ti Ti Ti N N N N N N N N N N N N N Ti Ti Ti Ti Ti Ti Ti Ti Ti Ti Ti Ti Ti Mo Mo Mo Mo Mo Mo Mo Mo Mo Mo Mo Mo Mo Mo Mo Mo Mo Mo Mo Mo Mo Mo Mo Mo Mo Mo Mo Mo Mo Mo Mo Mo Mo Mo Mo Mo Mo Mo Mo Mo Mo Mo Mo Mo Mo Mo Mo Mo Mo Mo Mo Mo Mo Mo Mo Mo Mo Mo Mo Mo Mo Mo Mo Mo Mo Mo Mo Mo In", "lowest_form_A": [[0.02, 13.75, 18.85], [1.5, 11.16, 18.86], [6.19, 3.46, 18.85], [5.85, 13.73, 18.86], [7.36, 11.15, 18.87], [1.68, 6.02, 18.86], [2.94, 13.74, 18.85], [4.42, 11.15, 18.86], [5.99, 8.58, 18.86], [7.6, 6.03, 18.85], [3.03, 8.58, 18.87], [4.64, 6.02, 18.85], [3.26, 3.46, 18.85], [1.85, 2.61, 20.04], [1.47, 12.88, 20.05], [6.18, 5.19, 20.03], [5.85, 15.46, 20.05], [-0.0, 10.3, 20.05], [1.55, 7.74, 20.03], [4.77, 2.6, 20.05], [4.37, 12.88, 20.05], [5.86, 10.31, 20.04], [7.5, 7.76, 20.02], [2.92, 10.3, 20.05], [4.52, 7.74, 20.02], [3.21, 5.19, 20.02], [-0.44, 14.19, 22.39], [3.23, 3.9, 22.43], [2.43, 6.52, 22.39], [1.53, 9.12, 22.4], [0.56, 11.66, 22.37], [5.93, 3.9, 22.41], [5.13, 6.5, 22.4], [4.26, 9.12, 22.4], [3.32, 11.68, 22.38], [2.31, 14.2, 22.38], [7.82, 6.48, 22.42], [6.98, 9.1, 22.39], [6.07, 11.69, 22.39], [5.07, 14.22, 22.37], [4.37, 12.95, 12.8], [6.0, 10.27, 12.79], [1.4, 12.91, 12.72], [2.98, 10.3, 12.68], [4.66, 7.75, 12.75], [6.18, 5.18, 12.73], [0.05, 10.32, 12.74], [1.69, 7.74, 12.74], [3.27, 5.18, 12.73], [4.7, 2.6, 12.72], [0.34, 5.17, 12.73], [1.8, 2.6, 12.73], [5.79, 15.48, 12.73], [2.93, 12.04, 13.86], [4.51, 9.48, 13.9], [0.01, 12.03, 13.94], [1.58, 9.47, 13.91], [3.17, 6.91, 13.91], [4.69, 4.33, 13.93], [5.89, 12.04, 13.91], [0.22, 6.9, 13.92], [1.77, 4.33, 13.92], [3.25, 1.75, 13.93], [6.11, 6.91, 13.92], [7.61, 4.32, 13.94], [4.36, 14.62, 13.95], [2.9, 13.74, 15.12], [4.45, 11.18, 15.11], [-0.02, 13.75, 15.13], [1.53, 11.18, 15.11], [3.09, 8.62, 15.13], [4.63, 6.05, 15.13], [5.85, 13.74, 15.14], [0.12, 8.62, 15.13], [1.69, 6.05, 15.13], [3.22, 3.47, 15.13], [6.03, 8.61, 15.14], [7.57, 6.04, 15.13], [6.15, 3.46, 15.13], [1.48, 12.89, 16.39], [3.01, 10.32, 16.39], [5.83, 15.46, 16.4], [0.07, 10.32, 16.39], [1.62, 7.75, 16.38], [3.19, 5.17, 16.38], [4.4, 12.88, 16.39], [5.95, 10.32, 16.39], [7.52, 7.75, 16.38], [1.79, 2.6, 16.39], [4.57, 7.74, 16.39], [6.13, 5.18, 16.38], [4.72, 2.6, 16.39], [1.47, 14.6, 17.65], [2.97, 12.02, 17.65], [7.63, 4.32, 17.66], [0.05, 12.02, 17.65], [1.56, 9.44, 17.64], [3.12, 6.88, 17.64], [4.4, 14.6, 17.65], [5.9, 12.01, 17.65], [7.45, 9.44, 17.64], [1.75, 4.31, 17.65], [4.5, 9.44, 17.64], [6.07, 6.88, 17.64], [4.69, 4.32, 17.66], [4.6, 14.1, 1.48], [0.96, 1.24, 1.5], [0.06, 3.82, 1.53], [6.45, 8.96, 1.5], [5.52, 11.54, 1.47], [1.87, 14.1, 1.49], [2.78, 3.81, 1.52], [1.9, 6.39, 1.51], [0.98, 8.97, 1.47], [0.06, 11.54, 1.47], [5.51, 3.81, 1.51], [4.62, 6.39, 1.52], [3.72, 8.97, 1.48], [2.79, 11.54, 1.47], [3.7, 12.82, 3.71], [5.52, 15.39, 3.72], [6.44, 5.09, 3.73], [5.52, 7.67, 3.72], [4.61, 10.24, 3.71], [0.97, 12.82, 3.71], [1.89, 2.52, 3.73], [0.98, 5.09, 3.72], [0.07, 7.67, 3.71], [-0.84, 10.24, 3.71], [4.62, 2.52, 3.73], [3.71, 5.09, 3.73], [2.78, 7.67, 3.72], [1.88, 10.25, 3.71], [2.79, 11.53, 5.94], [4.61, 14.09, 5.97], [5.53, 3.8, 5.97], [4.62, 6.38, 5.95], [3.71, 8.95, 5.92], [0.07, 11.52, 5.95], [0.99, 1.22, 5.98], [0.07, 3.8, 5.96], [6.45, 8.95, 5.94], [5.53, 11.53, 5.92], [1.9, 14.09, 5.97], [2.8, 3.8, 5.96], [1.88, 6.39, 5.96], [0.98, 8.96, 5.95], [1.91, 10.23, 8.18], [3.76, 12.81, 8.19], [4.64, 2.52, 8.2], [3.7, 5.08, 8.19], [2.77, 7.66, 8.15], [-0.81, 10.26, 8.16], [5.56, 15.4, 8.2], [6.44, 5.09, 8.2], [5.51, 7.65, 8.16], [4.59, 10.19, 8.08], [1.04, 12.8, 8.21], [1.91, 2.52, 8.2], [0.97, 5.08, 8.18], [0.03, 7.67, 8.17], [1.0, 8.96, 10.36], [2.0, 14.1, 10.39], [2.8, 3.79, 10.41], [1.81, 6.33, 10.37], [4.71, 14.23, 10.39], [5.56, 3.83, 10.42], [4.54, 6.36, 10.39], [3.63, 8.88, 10.38], [0.21, 11.58, 10.37], [1.07, 1.26, 10.41], [7.31, 6.34, 10.4], [6.41, 8.9, 10.37], [5.17, 11.5, 10.47]], "top_of_the_easiest_route_A": [[0.02, 13.75, 18.85], [1.5, 11.16, 18.86], [6.19, 3.46, 18.85], [5.85, 13.73, 18.86], [7.36, 11.15, 18.87], [1.68, 6.02, 18.86], [2.94, 13.74, 18.85], [4.42, 11.15, 18.86], [5.99, 8.58, 18.86], [7.6, 6.03, 18.85], [3.03, 8.58, 18.87], [4.64, 6.02, 18.85], [3.26, 3.46, 18.85], [1.85, 2.61, 20.04], [1.47, 12.88, 20.05], [6.18, 5.19, 20.03], [5.85, 15.46, 20.05], [-0.0, 10.3, 20.05], [1.55, 7.74, 20.03], [4.77, 2.6, 20.05], [4.37, 12.88, 20.05], [5.86, 10.31, 20.04], [7.5, 7.76, 20.02], [2.92, 10.3, 20.05], [4.52, 7.74, 20.02], [3.21, 5.19, 20.02], [-0.44, 14.19, 22.39], [3.23, 3.9, 22.43], [2.43, 6.52, 22.39], [1.53, 9.12, 22.4], [0.56, 11.66, 22.37], [5.93, 3.9, 22.41], [5.13, 6.5, 22.4], [4.26, 9.12, 22.4], [3.32, 11.68, 22.38], [2.31, 14.2, 22.38], [7.82, 6.48, 22.42], [6.98, 9.1, 22.39], [6.07, 11.69, 22.39], [5.07, 14.22, 22.37], [4.43, 12.85, 12.79], [6.02, 10.3, 12.76], [1.42, 12.88, 12.7], [3.05, 10.23, 12.82], [4.68, 7.72, 12.74], [6.18, 5.16, 12.72], [0.07, 10.28, 12.77], [1.72, 7.72, 12.75], [3.27, 5.15, 12.7], [4.72, 2.58, 12.7], [0.34, 5.17, 12.74], [1.77, 2.6, 12.72], [5.79, 15.44, 12.73], [2.96, 12.02, 13.9], [4.56, 9.45, 13.94], [0.04, 12.02, 13.92], [1.59, 9.44, 13.94], [3.18, 6.88, 13.91], [4.7, 4.29, 13.9], [5.92, 12.02, 13.95], [0.23, 6.88, 13.92], [1.77, 4.31, 13.91], [3.26, 1.72, 13.86], [6.12, 6.88, 13.92], [7.61, 4.3, 13.93], [4.37, 14.59, 13.93], [2.92, 13.72, 15.1], [4.47, 11.17, 15.14], [0.0, 13.74, 15.11], [1.54, 11.17, 15.13], [3.1, 8.59, 15.15], [4.64, 6.02, 15.12], [5.87, 13.74, 15.14], [0.15, 8.6, 15.14], [1.71, 6.02, 15.13], [3.23, 3.44, 15.1], [6.04, 8.6, 15.14], [7.57, 6.03, 15.13], [6.16, 3.44, 15.12], [1.48, 12.88, 16.39], [3.02, 10.3, 16.4], [5.83, 15.46, 16.39], [0.08, 10.31, 16.4], [1.64, 7.73, 16.39], [3.2, 5.16, 16.38], [4.41, 12.88, 16.39], [5.96, 10.3, 16.4], [7.53, 7.73, 16.38], [1.8, 2.59, 16.38], [4.59, 7.73, 16.39], [6.14, 5.16, 16.38], [4.72, 2.59, 16.38], [1.47, 14.6, 17.65], [2.98, 12.02, 17.65], [7.63, 4.31, 17.65], [0.05, 12.02, 17.65], [1.56, 9.44, 17.65], [3.12, 6.87, 17.64], [4.4, 14.59, 17.65], [5.9, 12.01, 17.65], [7.45, 9.43, 17.64], [1.75, 4.31, 17.64], [4.5, 9.43, 17.65], [6.08, 6.87, 17.64], [4.69, 4.31, 17.65], [4.59, 14.12, 1.48], [0.95, 1.25, 1.5], [0.05, 3.83, 1.52], [6.44, 8.98, 1.49], [5.51, 11.56, 1.47], [1.86, 14.11, 1.49], [2.77, 3.83, 1.52], [1.89, 6.4, 1.51], [0.97, 8.99, 1.48], [0.05, 11.55, 1.47], [5.5, 3.83, 1.5], [4.61, 6.41, 1.52], [3.71, 8.98, 1.48], [2.78, 11.56, 1.47], [3.68, 12.85, 3.71], [5.5, 15.42, 3.71], [6.42, 5.12, 3.73], [5.5, 7.71, 3.72], [4.6, 10.28, 3.71], [0.96, 12.85, 3.72], [1.87, 2.55, 3.72], [0.96, 5.13, 3.72], [0.05, 7.71, 3.71], [-0.86, 10.28, 3.72], [4.59, 2.54, 3.74], [3.69, 5.13, 3.72], [2.78, 7.71, 3.72], [1.88, 10.28, 3.7], [2.75, 11.58, 5.95], [4.61, 14.15, 5.93], [5.51, 3.85, 5.95], [4.59, 6.43, 5.95], [3.69, 9.0, 5.94], [0.05, 11.58, 5.94], [0.98, 1.26, 5.97], [0.03, 3.85, 5.94], [6.4, 9.01, 5.95], [5.5, 11.57, 5.93], [1.85, 14.12, 5.99], [2.77, 3.86, 5.94], [1.86, 6.43, 5.94], [0.95, 9.01, 5.94], [1.84, 10.33, 8.12], [3.73, 12.91, 8.12], [4.65, 2.63, 8.12], [3.66, 5.14, 8.17], [2.75, 7.72, 8.16], [-0.84, 10.3, 8.14], [5.58, 15.44, 8.19], [6.4, 5.15, 8.18], [5.49, 7.71, 8.16], [4.57, 10.31, 8.18], [1.83, 2.62, 8.16], [0.93, 5.15, 8.17], [0.04, 7.72, 8.15], [0.96, 9.02, 10.39], [1.49, 13.73, 9.49], [2.73, 3.79, 10.36], [1.79, 6.36, 10.37], [5.63, 11.61, 10.37], [4.58, 14.13, 10.37], [5.46, 3.78, 10.39], [4.52, 6.36, 10.38], [3.68, 8.88, 10.4], [-0.01, 11.65, 10.33], [0.88, 1.3, 10.42], [7.24, 6.38, 10.39], [6.37, 8.96, 10.38], [2.84, 11.58, 10.48]]}, "run_times": ["search for forms and paths on the learned potential PET-MAD, 20 runs (127 to 175 atoms): 2 to 2,597 s each on 8 vCPUs (AMD EPYC, Intel Xeon).", "search for forms and paths on the learned potential PET-MAD, 2 runs (174 to 176 atoms): 2,543 to 9,438 s each on 16 vCPUs (AMD EPYC).", "force constants on the learned potential PET-MAD, from which DFT's optimiser starts, 17 runs (174 to 175 atoms): 41 to 247 s each on 8 vCPUs (AMD EPYC, Intel Xeon).", "r²SCAN relaxations of forms, paths and saddles in the DFT code, 19 runs (174 to 175 atoms): 20 to 264 s each on one H100.", "r²SCAN single point, with a search for lower electronic states, in the DFT code, 19 runs (127 to 175 atoms): 35 to 67 s each on one H100.", "PBEsol stresses of the perfect crystal, for its lattice, in the DFT code (1 atoms): 5 s on 16 vCPUs (AMD EPYC).", "PBEsol single point, with a search for lower electronic states, in the DFT code, 8 runs (127 to 175 atoms): 27 to 44 s each on one H100.", "RPBE stresses of the perfect crystal, for its lattice, in the DFT code (1 atoms): 4 s on 16 vCPUs (AMD EPYC).", "RPBE single point, with a search for lower electronic states, in the DFT code, 8 runs (127 to 175 atoms): 21 to 33 s each on one H100.", "r²SCAN single point, with a search for lower electronic states, in the DFT code (175 atoms): 56 s on one H200.", "PBEsol single point, with a search for lower electronic states, in the DFT code (175 atoms): 27 s on one H200.", "RPBE single point, with a search for lower electronic states, in the DFT code (175 atoms): 27 s on one H200.", "r²SCAN relaxations of forms, paths and saddles in the DFT code, 5 runs (127 to 128 atoms): 420 to 1,410 s each on 8 vCPUs (AMD EPYC 9755).", "r²SCAN single point, with a search for lower electronic states, in the DFT code (128 atoms): 387 s on 16 vCPUs (AMD EPYC).", "PBEsol single point, with a search for lower electronic states, in the DFT code (128 atoms): 217 s on 16 vCPUs (AMD EPYC).", "RPBE single point, with a search for lower electronic states, in the DFT code (128 atoms): 160 s on 16 vCPUs (AMD EPYC)."]}